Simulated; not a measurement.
{"formula": "LaYAu3", "space_group": "Cmcm", "property": "Mössbauer parameters", "of": {"nucleus": "197Au"}, "method": {"name": "r²SCAN", "program": "dft", "known_error": "Those of linear gold(I) were 11 to 38% too small, and those of square-planar gold(III) up to 1.9 mm/s off, most of all where the measured one is near zero."}, "notes": ["Spin–orbit coupling is left out, which can move the gradients at and beside Au. In our tests it moved some heavy elements' by next to nothing, and Bi's in Bi₂Se₃ by over half.", "The line was fitted to shifts from −1.47 to +2.45 mm/s, so one outside that range may be further off."], "values": {"sites": {"Au1": {"isomer_shift_mm_per_s": null, "quadrupole_splitting_mm_per_s": 4.06, "Vzz_1e21_V_per_m2": 35.0, "asymmetry": 0.77, "Vzz_axis": "along a"}, "Au2": {"isomer_shift_mm_per_s": null, "quadrupole_splitting_mm_per_s": 3.83, "Vzz_1e21_V_per_m2": 34.7, "asymmetry": 0.5, "Vzz_axis": "along a"}, "Au3": {"isomer_shift_mm_per_s": null, "quadrupole_splitting_mm_per_s": 3.24, "Vzz_1e21_V_per_m2": 30.2, "asymmetry": 0.3, "Vzz_axis": "along a"}}}, "structure": {"cell": {"a": 3.788, "b": 28.526, "c": 4.504}, "sites": [["La", "4c", 0, 0.0735, 0.25], ["Y", "4c", 0, 0.7936, 0.25], ["Au", "4c", 0, 0.3758, 0.25], ["Au", "4c", 0, 0.4725, 0.25], ["Au", "4c", 0, 0.6872, 0.25]], "relaxed_in": "r²SCAN", "starting_structure": "a calculated one from the Alexandria database"}, "ground_state": {"method": "r²SCAN", "program": "dft", "energy_above_hull_meV_per_atom": 1, "magnetic_order": "none"}, "notes_on_the_results": {"notes": ["The parameters are for atoms at rest. Velocities are for the γ ray of 77.3 keV. The splitting has the sign of eQVzz, for the ground level's tabulated quadrupole moment Q of +547 mb (Stone, IAEA, INDC(NDS)-0833, 2021). A site's number counts its element's sites in the structure's order.", "At Au1 the isomer shift comes out as +5.79 mm/s.", "At Au2 the isomer shift comes out as +5.30 mm/s.", "At Au3 the isomer shift comes out as +6.40 mm/s.", "By Löwdin's projections in the DFT code, Au1's d orbitals hold 9.63 electrons, and dxy + dx²−y² − (dxz + dyz)/2 − dz² is −0.01, with z along the axis of Vzz; Au2's d orbitals hold 9.64 electrons, and dxy + dx²−y² − (dxz + dyz)/2 − dz² is −0.02, with z along the axis of Vzz; Au3's d orbitals hold 9.61 electrons, and dxy + dx²−y² − (dxz + dyz)/2 − dz² is −0.03, with z along the axis of Vzz. These counts move charge from anions to cations, so they compare only between sites with like neighbours, and to about 0.03 electron. A positive imbalance makes Vzz more positive, but uneven p orbitals, which aren't counted, often outweigh it.", "The isomer shift is against a source in Pt, from the density at the nucleus by a straight line that is fitted to the measured shifts of 12 sites. It misses those by nearly a fifth of their range, so the shift isn't given as a value."]}, "run_times": {"this_property": ["r²SCAN single point with electric field gradients (10 atoms, 2,250 k-points): 45 s on 16 vCPUs (Intel Xeon).", "r²SCAN single point with electric field gradients on a coarser k-mesh as a check (10 atoms, 880 k-points): 2.1 min on 4 vCPUs (Intel Xeon).", "r²SCAN single point (10 atoms, 495 k-points): 21 s on 16 vCPUs (Intel Xeon).", "Together these used 26 vCPU-minutes."]}}